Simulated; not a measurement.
{"formula": "FeClF6", "space_group": "P2_1", "property": "relaxed structure and formation energy", "method": {"name": "r²SCAN+U+rVV10 (U = 2.5 eV on Fe)", "program": "dft", "known_error": "On oxides and halides with a U in our tests, it missed measured formation enthalpies by 0.03 eV per atom and volumes by 2% on average; but in 131 F-rich crystals, r²SCAN+rVV10, mostly without a U, made every volume smaller than the measured one, by 6% on average. Its competing phases and elements may have used any of our builds. Put on one zero, their energies agreed within 0.13 meV per atom in nine of ten, but about one magnetic run in fifty ended in another state."}, "notes": ["The hull is built from a list of measured and predicted phases of these elements, in the same method. Most of those were relaxed by a learned potential and then loosely by DFT, which in a few left the potential's cell as it was.", "The energies of the metals with a U, and of O₂, F₂ and Cl₂, each have a shift that is fitted to measured formation enthalpies.", "In our tests on fluorides of Cr and Co, the method favoured the metal's higher valence by about 0.2 eV per metal atom, which bears on the energy above the hull.", "A label such as F1 counts that element's sites, in the structure's order.", "The formation energy is relative to Fe's fitted energy, Cl₂'s fitted energy and F₂'s fitted energy.", "In our tests on five chlorides and bromides, the gap in r²SCAN with a U was up to 1.5 eV too narrow. We have tested no fluoride, whose gap may be several eV too narrow.", "r²SCAN+U+rVV10 can choose the wrong magnetic order, or give one to a crystal that really has none."], "caution": "Some of these results are doubtful; see the notes after them.", "structure": {"cell": {"a": 4.764, "b": 4.624, "c": 10.783, "beta": 106.25}, "sites": [["Fe", "2a", 0.208, 0, 0.4314], ["Cl", "2a", -0.0628, 0.4432, 0.1747], ["F", "2a", -0.0601, 0.7844, 0.2964], ["F", "2a", -0.0745, 0.1753, 0.0727], ["F", "2a", 0.1022, 0.7638, 0.56], ["F", "2a", 0.3466, 0.101, 0.9251], ["F", "2a", 0.2861, 0.2368, 0.2961], ["F", "2a", 0.475, 0.2375, 0.5607]], "relaxed_in": "r²SCAN+U+rVV10 (U = 2.5 eV on Fe)", "before_relaxation": {"source": "a guess, made by putting other elements into another crystal's structure, and relaxing or resizing it with learned potentials", "space_group": "P2_1", "cell": {"a": 4.741, "b": 4.791, "c": 11.616, "beta": 99.5}, "sites": [["Fe", "2a", 0.2261, 0, 0.4401], ["Cl", "2a", 0.0244, 0.4493, 0.2076], ["F", "2a", 0.0031, 0.7841, 0.3196], ["F", "2a", 0.0311, 0.1934, 0.114], ["F", "2a", 0.0875, 0.7637, 0.5553], ["F", "2a", 0.2206, 0.1164, 0.8837], ["F", "2a", 0.331, 0.2317, 0.3166], ["F", "2a", 0.4581, 0.2389, 0.5542]]}}, "values": {"formation_energy_eV_per_atom": -1.629, "energy_above_hull_meV_per_atom": 30, "band_gap_eV": 3.56, "gap_is_direct": false, "least_direct_gap_eV": 3.6, "density_g_per_cm3": 2.99, "volume_Å3_per_atom": 14.25, "magnetic_order": "antiferromagnetic", "kind_of_order_is_decided_in_this_method": true, "net_moment_μB_per_formula_unit": 0.0, "dimensions_of_bonding": 2, "is_polar": true, "nearest_neighbours_Å": {"Cl–F": 1.64, "Fe–F": 1.92}, "neighbours": {"Fe": "6 F (2 at 1.92 and 4 at 1.94 Å) [FeF₆ octahedron, angles 87 to 94°]", "Cl": "4 F (2 at 1.64 to 1.65 and 2 at 2.04 to 2.05 Å, the nearest two 92° apart)", "F1 and F5": "1 Fe at 1.92 to 1.94 Å and 1 Cl at 2.04 to 2.05 Å (Fe–F–Cl 117 to 140°)", "F2 and F4": "1 Cl at 1.64 to 1.65 Å", "F3 and F6": "2 Fe at 1.92 to 1.94 Å (138° apart)"}, "shortest_distances_of_other_pairs_Å": {"Fe–Fe": 3.6}, "lowest_mixture_of_other_formulas": [{"formula": "ClF3", "space_group": "Pnma", "share_of_atoms": 0.5, "formation_energy_eV_per_atom": -0.684, "structure_is_from": "the Materials Project"}, {"formula": "FeF3", "space_group": "R-3c", "share_of_atoms": 0.5, "formation_energy_eV_per_atom": -2.635, "structure_is_from": "the Materials Project"}], "energy_above_that_mixture_meV_per_atom": 30}, "notes_on_the_results": {"notes": ["DFT reaches this structure both by itself and after a learned potential has taken the relaxation's first steps. No distortion of lower symmetry was looked for, except any that an order of spins or orbitals brings, so the crystal may be unstable against one.", "The crystal's relaxation moved far from the starting structure.", "Through its 6 F, Fe shares corners with 4 Fe (Fe–F–Fe 138°) and 2 Cl. Through its 4 F, Cl shares corners with 2 Fe.", "The strongest bonds, judged by their lengths, form layers and separate ClF₂ groups, and the shortest contact between those is Cl–F at 2.04 Å.", "Occupations of the d shells' natural orbitals, out of 1 for each spin, with U = 2.5 eV on Fe: Fe, majority 0.99 × 5 and minority 0.20 × 2, 0.08 × 3.", "The band gap is indirect, from the zone-boundary point k = (0.5, 0, −0.5) to a point near k = (0.33, 0.33, −0.14). The least direct gap lies at the zone-boundary point k = (0.5, 0, −0.5). Here k is in the reciprocal axes of the conventional cell."]}, "run_times": {"relaxation_and_ground_state": ["The learned potential PET-OMat, first guess at the structure, which DFT may not use (16 atoms): 16 s on 4 vCPUs (AMD EPYC).", "r²SCAN+U+rVV10 single point, 7 runs (16 atoms): from 17 s (40 k-points, light settings) to 41 s (50 k-points, spin-polarised) on 4 vCPUs (Intel Xeon), summing to 3.1 min.", "r²SCAN+U+rVV10 single point, 18 runs (spin-polarised, light settings): from 6 s (16 atoms, 40 k-points) to 23 s (16 atoms, 112 k-points) on 16 vCPUs, summing to 4.2 min.", "r²SCAN+U+rVV10 relaxation, 9 runs (16 atoms, spin-polarised): from 5 s (32 k-points, 2 steps) to 54 s (40 k-points, 13 steps) on 16 vCPUs, summing to 4.2 min.", "r²SCAN+U+rVV10 single point with band energies, 2 runs (16 atoms, 168 k-points, spin-polarised): 83 s (bands at 166 k-points) and 1.9 min (bands at 82 k-points) on 16 vCPUs.", "Together these used 3.4 vCPU-hours."]}}